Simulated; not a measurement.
{"material": "amorphous Si₉₀Al₁₀ oxynitride with 20% N", "nominal_atomic_percent": {"Al": 3.61, "N": 12.79, "O": 51.15, "Si": 32.46}, "how_its_cells_were_made": "The learned potential PET-MAD-S 1.6 cooled 6 melts of about 99 atoms (starting temperature 4100 to 4400 K) at 91 to 98 K/ps, with its pressure corrected to DFT's, to 45% of their starting temperature, and then to 300 K in a few ps. VASP, in r²SCAN+rVV10 without spin, then relaxed each glass's atoms and volume at 0 K. Springs kept the hot anions from pairing. So fast a quench leaves more disorder than a real glass has, and the composition may really crystallise or unmix.", "cell": "Number 2 of 6. One cell's values scatter about the glass's.", "atoms_in_the_cell": {"Al": 4, "N": 12, "O": 50, "Si": 31}, "structure": {"method": "A learned potential's quench, last relaxed in r²SCAN+rVV10 by our DFT code.", "cubic_cell_side_angstrom": 10.731, "positions_angstrom": {"Al": [[6.22, 0.53, 8.5], [6.45, 6.93, 9.64], [5.24, 9.48, 6.01], [6.38, 1.1, 5.28]], "N": [[7.5, 10.41, 9.71], [5.88, 6.46, 7.98], [2.51, 8.84, 4.36], [2.35, 1.06, 6.83], [3.85, 4.76, 3.55], [8.57, 6.74, 6.42], [10.09, 9.09, 9.62], [6.63, 5.03, 4.17], [1.2, 3.99, 9.96], [6.4, 6.98, 2.24], [1.01, 3.82, 3.74], [1.82, 1.26, 4.36]], "O": [[3.11, 2.68, 2.4], [8.12, 0.7, 5.13], [3.75, 9.45, 6.88], [8.63, 6.98, 0.06], [0.08, 7.56, 4.78], [8.77, 9.0, 4.88], [0.49, 1.17, 9.7], [9.31, 10.71, 1.2], [5.5, 3.47, 1.64], [10.35, 4.95, 5.8], [3.6, 4.88, 8.72], [5.67, 3.77, 7.89], [6.94, 9.68, 1.55], [4.45, 0.47, 8.73], [10.28, 8.28, 1.54], [9.4, 4.51, 10.41], [0.44, 6.56, 10.49], [2.93, 2.43, 10.27], [2.7, 3.49, 5.71], [10.42, 5.65, 8.26], [6.41, 8.24, 6.03], [6.81, 5.35, 10.29], [10.67, 10.57, 5.83], [8.96, 3.51, 4.16], [0.86, 2.11, 1.44], [3.48, 4.74, 0.68], [1.13, 10.05, 0.6], [7.37, 1.59, 0.96], [3.04, 10.7, 2.65], [1.97, 9.96, 8.78], [5.34, 10.26, 4.32], [6.76, 2.26, 3.54], [4.59, 5.26, 6.06], [4.65, 7.16, 4.3], [7.66, 8.02, 8.57], [7.29, 1.91, 8.35], [6.97, 2.86, 5.87], [5.21, 0.88, 2.0], [4.57, 8.86, 2.26], [2.05, 6.01, 5.16], [8.14, 4.93, 1.88], [8.75, 6.63, 3.67], [2.33, 7.02, 2.83], [10.66, 2.43, 5.91], [4.67, 1.78, 5.21], [8.34, 4.27, 7.52], [8.78, 9.99, 7.36], [5.62, 8.09, 10.61], [6.13, 0.1, 6.75], [0.42, 10.21, 3.1]], "Si": [[6.08, 8.3, 1.39], [2.94, 4.09, 9.99], [8.55, 9.43, 8.84], [7.12, 3.22, 7.51], [10.09, 7.73, 0.03], [6.25, 2.1, 1.98], [9.02, 10.3, 5.78], [2.42, 4.57, 4.52], [0.01, 5.15, 9.77], [4.88, 5.15, 7.67], [3.62, 7.91, 3.32], [1.91, 10.31, 3.72], [1.57, 7.34, 4.34], [7.46, 6.0, 2.95], [0.74, 10.26, 9.76], [4.01, 3.99, 2.03], [9.2, 7.46, 4.96], [0.87, 1.13, 5.92], [3.2, 10.6, 7.87], [7.78, 0.03, 0.61], [1.6, 2.44, 2.87], [7.37, 3.53, 4.42], [10.6, 9.86, 1.63], [8.19, 5.37, 0.33], [10.41, 3.66, 4.86], [4.62, 10.46, 2.88], [1.28, 2.34, 10.55], [9.41, 5.39, 7.04], [3.17, 1.94, 5.6], [7.07, 7.31, 7.12], [5.02, 5.56, 4.53]]}}, "density": {"method": "The volume that VASP's r²SCAN+rVV10 gave after the learned potential's quench.", "known_error": "It was 4% from the measured density (root mean square) in 45 oxide glasses and dense films.", "g_per_cm3": 2.62}, "thermal_conductivity": {"method": "Calculated by the harmonic theory of Allen and Feldman, in r²SCAN+rVV10 without spin, by our plane-wave PAW DFT code. That relaxed the cell's atoms again at its volume, to 0.003 eV/Å, and found its force constants by perturbation theory, at 500 eV and Γ. They were interpolated to 4×4×4 wavevectors, with the long-ranged forces of the Born charges. A mode's diffusivity sums its couplings to the others by the heat flux, and we gave that sum's delta function a Gaussian's standard deviation of 1.6 meV, which is four spacings of the lower half of the modes. The modes have Bose–Einstein statistics, and the structure is frozen at every temperature. Anharmonicity, the long free paths of sound waves, any electrons' heat and a film's interfaces are left out.", "known_error": "It usually reads low, and it failed its check on films. For about 55 bulk oxide glasses at room temperature, it gave a median 0.8 of the measured value, and 0.65 to 1.1 for eight in ten. About a quarter of those were measured as diffusivities, which we multiplied by our own heat capacities. For 19 oxide and nitride films the median was 0.8 too, but that range was 0.5 to 1.6, and it predicted the changes between one laboratory's films no better than assuming none. In–Zn and In–Ga–Zn oxides read 0.45 to 0.75, and no oxide of Hf or Zr could be checked. Other temperatures are nearly unchecked, and the cold values can be much lower still, as Si₃N₄'s was at 100 K.", "at_300_k_w_per_m_k": 1.01, "along_x_y_and_z_at_300_k_w_per_m_k": [1.16, 0.994, 0.889], "by_temperature_w_per_m_k": {"100 K": 0.434, "150 K": 0.649, "200 K": 0.808, "250 K": 0.925, "300 K": 1.01, "400 K": 1.14, "500 K": 1.21, "600 K": 1.26}}, "dielectric_response": {"method": "Perturbation theory in r²SCAN+rVV10 by our DFT code, on a shifted 2×2×2 mesh, with the ions' part from the harmonic modes at Γ. One soft mode can dominate that part in a cell.", "known_error": "These weren't themselves checked against measurements. In 356 oxide cells both constants were a median 2% above those of a method in VASP, whose static constant erred by about 25% against measured oxides. That one was 1.6 to 1.8 times too high for five of nine films with much La or Zr, and only 0.4 to 0.6 of the four highest measured constants, those of Nb₂O₅, SrTa₂O₆, LaLuO₃ and a bismuth borate.", "electronic_dielectric_constant": 2.63, "static_dielectric_constant": 5.29, "mean_born_charges_e": {"Al": 2.77, "N": -2.02, "O": -1.72, "Si": 3.19}}, "run_times": ["r²SCAN+rVV10 relaxation, perturbation theory with a field and Allen–Feldman sums in our DFT code (97 atoms): 382 s on 16 vCPUs (AMD EPYC)."]}